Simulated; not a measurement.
{"formula": "CdSiO3", "space_group": "P2_1/c", "property": "relaxed structure and ground state", "method": {"name": "vdW-DF2", "program": "VASP 6.6.1", "in_general": "The crystal is relaxed with density functional theory in VASP, a plane-wave PAW code, using vdW-DF2, a nonlocal van der Waals functional, with spin. DFT starts from a learned potential's guess (PET-MAD or PET-OMat) where that lies near the starting structure, and from the starting structure too where the guess goes far. A few collinear magnetic orders are tried wherever a moment survives, and the relaxation keeps the starting symmetry unless such an order lowers it. All this is at 0 K, for perfectly ordered crystals, without zero-point energy, spin–orbit coupling or a Hubbard U. VASP gives the energies, forces and stresses, and our own optimiser moves the atoms and the cell, with the stress corrected for the finite cutoff."}, "values": {"volume_Å3_per_atom": 13.67, "density_g_per_cm3": 4.58, "formation_energy_eV_per_atom": -2.29, "band_gap_eV": 2.36, "least_direct_gap_eV": 2.39, "magnetic_order": "none"}, "structure": {"cell": {"a": 7.131, "b": 7.438, "c": 15.51, "beta": 94.7}, "sites": [["Cd", "4e", 0.0111, 0.1217, 0.2467], ["Cd", "4e", 0.2466, 0.6246, 0.5947], ["Cd", "4e", 0.2558, 0.1164, 0.6029], ["Si", "4e", 0.2399, 0.1674, 0.9095], ["Si", "4e", 0.241, 0.5904, 0.9096], ["Si", "4e", 0.4528, 0.6191, 0.3026], ["O", "4e", 0.0443, 0.1302, 0.8471], ["O", "4e", 0.0437, 0.6289, 0.8496], ["O", "4e", 0.224, 0.1271, 0.0112], ["O", "4e", 0.234, 0.6292, 0.0127], ["O", "4e", 0.302, 0.1208, 0.3991], ["O", "4e", 0.3064, 0.6184, 0.2161], ["O", "4e", 0.3194, 0.1206, 0.2021], ["O", "4e", 0.4133, 0.7018, 0.8661], ["O", "4e", 0.415, 0.0574, 0.8672]], "relaxed_in": "vdW-DF2", "starting_structure": "a measured one from the Crystallography Open Database", "before_relaxation": {"space_group": "P2_1/c", "cell": {"a": 6.946, "b": 7.256, "c": 15.07, "beta": 94.79}, "sites": [["Cd", "4e", 0.0123, 0.1239, 0.2485], ["Cd", "4e", 0.2496, 0.6279, 0.5987], ["Cd", "4e", 0.2537, 0.1199, 0.6015], ["Si", "4e", 0.2385, 0.1612, 0.9101], ["Si", "4e", 0.2394, 0.5902, 0.9106], ["Si", "4e", 0.4539, 0.6233, 0.3014], ["O", "4e", 0.0431, 0.1232, 0.8463], ["O", "4e", 0.0428, 0.6305, 0.8491], ["O", "4e", 0.2259, 0.1201, 0.0132], ["O", "4e", 0.2314, 0.6289, 0.0148], ["O", "4e", 0.2977, 0.1239, 0.4004], ["O", "4e", 0.3046, 0.6241, 0.2141], ["O", "4e", 0.3173, 0.1255, 0.2045], ["O", "4e", 0.4158, 0.6982, 0.8667], ["O", "4e", 0.4167, 0.0551, 0.8659]]}}, "measured": ["Measured at an unlisted temperature: a = 6.946 Å, b = 7.256 Å, c = 15.070 Å and β = 94.79° (Weil, Acta Crystallographica E, 2005; COD 2206022). The relaxed volume is 8.3% larger. In the measured cell, the relaxed fractional coordinates put every atom within 0.07 Å of its measured place."], "notes_on_the_results": {"notes": ["Relaxed CdSiO₃: space group P2_1/c, 60 atoms in the primitive cell, 13.67 Å³ per atom, 4.58 g/cm³", "Neighbours: Cd1, Cd2 and Cd3 have 6 O at 2.23 to 2.69 Å [CdO₆ octahedron, uneven bonds, angles 63 to 111°]. Si1, Si2 and Si3 have 4 O at 1.62 to 1.69 Å [SiO₄ tetrahedron, angles 102 to 122°]. O1, O2, O6 and O7 have 1 Si at 1.63 to 1.65 Å and 3 Cd at 2.32 to 2.69 Å. O3 and O4 have 1 Si at 1.62 to 1.63 Å and 2 Cd at 2.23 to 2.38 Å. O5 has 2 Si at 1.64 and 1.65 Å (146° apart). O8 and O9 have 2 Si at 1.67 to 1.69 Å (141 to 142° apart) and 1 Cd at 2.45 to 2.49 Å. The shortest Cd–Si distance is 3.14 Å, Si–Si 3.15 Å and Cd–Cd 3.52 Å.", "Formation energy: −2.290 eV per atom, from hcp Cd (space group P6_3/mmc), Si (space group Fd-3m) and O₂ molecules.", "Magnetism: no moments survive from a start with parallel spins.", "Band gap (vdW-DF2): 2.36 eV, indirect, from a point near k = (0.44, 0, 0.37) to Γ. The least direct gap is 2.39 eV, at Γ. Here k is in the reciprocal axes of the conventional cell."]}, "run_times": {"this_calculation": ["The learned potential PET-MAD, first guess at the structure, which DFT may not use (60 atoms): 13 s on 4 vCPUs (Intel Xeon).", "VASP, vdW-DF2 single point, 2 runs (60 atoms): 7.8 min (9 k-points, spin-polarised, light settings) and 10 min (24 k-points) on 32 vCPUs (AMD EPYC).", "The learned potential PET-OMat, finite-difference Hessian to precondition DFT's relaxation (60 atoms): 16 s on 4 vCPUs (Intel Xeon).", "VASP, vdW-DF2 relaxation (60 atoms, 9 k-points, 5 steps): 13 min on 32 vCPUs (AMD EPYC).", "VASP, vdW-DF2 single point with band energies (60 atoms, 18 k-points, bands at 47 k-points): 23 min on 32 vCPUs (AMD EPYC).", "Together these used 29 vCPU-hours."]}}